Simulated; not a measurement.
{"formula": "CaMg2BiAs", "space_group": "P3m1", "property": "Bader charges", "method": {"name": "r²SCAN+rVV10, with Bader's analysis of the density", "program": "our DFT code", "known_error": "In our tests on over 100 crystals, our DFT code's and VASP's mean charges of an element differed by 0.01 e in the median, and by about 0.3 e at most, in perchlorates, where our DFT code's match a calculation with all the electrons."}, "notes": ["A Bader charge is not an oxidation state: in a salt it's usually smaller, and in an alloy it also counts how the atoms share the space.", "Our own script averages the atoms' charges, and gives any maximum of the density on a bond between two like atoms of a non-metal or metalloid to those atoms.", "The values leave out spin–orbit coupling.", "The remaining notes are on the crystal's structure and ground state.", "The ground state's two gaps alone don't show whether spin–orbit coupling has inverted the bands.", "Without spin–orbit coupling, the gap in r²SCAN+rVV10 of a compound of Pb, Bi or Po can be far wider than the real one, as it is in PbTe and Bi₂Te₃.", "With spin–orbit coupling a gap in r²SCAN+rVV10 is usually too narrow, unless the bands are inverted, so it needn't be nearer the real one than the gap without."], "structure": {"cell": {"a": 4.535, "c": 7.38}, "sites": [["Ca", "1a", 0, 0, 0], ["Mg", "1b", "1/3", "2/3", 0.3395], ["Mg", "1c", "2/3", "1/3", 0.5992], ["Bi", "1b", "1/3", "2/3", 0.7441], ["As", "1c", "2/3", "1/3", 0.2346]], "relaxed_in": "r²SCAN+rVV10", "starting_structure": "a calculated one from the Open Quantum Materials Database"}, "values": {"mean_charges_e": {"Ca": 1.44, "Mg": 1.56, "Bi": -2.23, "As": -2.34}, "mean_basin_volumes_Å3": {"Ca": 15.1, "Mg": 7.4, "Bi": 54.4, "As": 47.2}}, "ground_state": {"method": "r²SCAN+rVV10", "program": "our DFT code", "energy_above_hull_meV_per_atom": 38, "magnetic_order": "none"}, "run_times": {"this_property": ["Our DFT code, r²SCAN+rVV10 single point with Bader charges (5 atoms, 320 k-points): 15 s on 4 vCPUs (AMD EPYC)."]}}